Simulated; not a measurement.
{"formula": "CsSb2F7", "space_group": "C2/c", "property": "dielectric response", "method": {"name": "r²SCAN perturbation theory, at 0 K", "program": "dft", "known_error": "In our tests against measurements, in r²SCAN, electronic permittivities of main-group and closed-shell compounds were typically 4% too high (65 crystals), and static ones under 20 were 4% off (85, mostly measured at room temperature)."}, "notes": ["The indices and the reflectance, at normal incidence, hold well below the gap and above the vibrations, and the polarisability is by Clausius and Mossotti's relation. A single permittivity is a mean over directions, and the single index and the reflectance follow from the mean electronic permittivity. The principal indices are listed lowest first, and the birefringence is their spread.", "Tensors have x along a and y in the plane of a and b, and a Born tensor is that of the atom at its site's listed position, with a row for each direction of the field. An element's sites are numbered in the structure's order.", "The listed frequencies are harmonic, at Γ and transverse, with each degenerate set given once. Stability away from Γ wasn't calculated.", "The values leave out spin–orbit coupling.", "The remaining notes are on the crystal's structure and ground state.", "The gap of a halide in r²SCAN is typically 25 to 35% too narrow, by our tests."], "values": {"static_permittivity": 8.1, "electronic_permittivity": 2.52, "ionic_permittivity": 5.58, "refractive_index": 1.59, "principal_refractive_indices": [1.552, 1.601, 1.613], "birefringence": 0.061, "reflectance_below_the_gap": 0.052, "electronic_polarisability_Å3_per_formula_unit": 14.7, "static_permittivity_tensor": [[10.4, 0, -2.29], [0, 7.33, 0], [-2.29, 0, 6.63]], "electronic_permittivity_tensor": [[2.52, 0, -0.1], [0, 2.56, 0], [-0.1, 0, 2.49]], "born_charges_e": [{"site": "Cs", "mean": 1.4, "tensor": [[1.57, -0.04, 0.02], [0.05, 1.25, -0.03], [-0.02, 0.01, 1.37]]}, {"site": "Sb", "mean": 3.53, "tensor": [[3.59, 0.5, -0.41], [0.33, 3.57, 0.14], [-0.44, -0.22, 3.42]]}, {"site": "F1", "mean": -1.44, "tensor": [[-1.71, 0, 0.95], [0, -1.17, 0], [0.68, 0, -1.43]]}, {"site": "F2", "mean": -1.15, "tensor": [[-0.65, 0, 0.09], [-0.07, -1.28, -0.87], [-0.03, -0.61, -1.52]]}, {"site": "F3", "mean": -1.2, "tensor": [[-0.99, 0.22, -0.15], [0.4, -1.49, 0.67], [-0.13, 0.6, -1.1]]}, {"site": "F4", "mean": -1.16, "tensor": [[-1.88, -0.43, -0.01], [-0.51, -0.84, 0.01], [0.26, 0.13, -0.76]]}], "infrared_active_frequencies_cm-1": [42, 43, 54, 57, 59, 66, 77, 81, 83, 92, 107, 123, 127, 141, 153, 173, 211, 225, 248, 257, 263, 281, 290, 340, 451, 451, 471, 504, 516, 559], "permittivity_that_each_adds": [0.46, 0.49, 0.02, 0.38, 0.12, 0.59, 0.59, 0.14, 0.0, 0.07, 0.07, 0.01, 0.06, 0.2, 0.12, 0.01, 0.35, 0.72, 0.37, 0.06, 0.0, 0.0, 0.06, 0.1, 0.14, 0.17, 0.1, 0.05, 0.14, 0.0], "other_optical_frequencies_cm-1": [45, 53, 63, 68, 68, 72, 96, 100, 120, 130, 146, 162, 200, 219, 236, 239, 243, 275, 283, 302, 324, 460, 466, 473, 514, 552, 561], "highest_polar_longitudinal_frequency_cm-1": 570}, "structure": {"cell": {"a": 19.306, "b": 6.877, "c": 5.516, "beta": 90.44}, "sites": [["Cs", "4c", 0.25, 0.25, 0], ["Sb", "8f", 0.0814, 0.2324, 0.5332], ["F", "4e", 0, 0.9203, 0.25], ["F", "8f", 0.0814, 0.3799, 0.8369], ["F", "8f", 0.1316, 0.0198, 0.6961], ["F", "8f", 0.1777, 0.3317, 0.4955]], "relaxed_in": "r²SCAN", "starting_structure": "a measured one from the Crystallography Open Database"}, "ground_state": {"method": "r²SCAN", "program": "dft", "energy_above_hull_meV_per_atom": 0, "magnetic_order": "none"}, "notes_on_the_results": {"notes": ["Of the 5.58 that the ions add to the mean permittivity, 0.72 comes from the vibration at 225 cm⁻¹ (kinetic energy 82% F and 18% Sb), 0.59 from that at 66 cm⁻¹ (47% Cs and 45% F) and 0.59 from that at 77 cm⁻¹ (54% Cs and 39% F). The lowest vibration that adds 0.1 or more is at 42 cm⁻¹ (79% Cs and 14% Sb), and adds 0.46. The polar vibrations' mean frequency, weighted by what each adds and taken over inverse squares, is 75 cm⁻¹.", "The lowest optical vibration's kinetic energy is 79% Cs and 14% Sb, and the highest one's 86% F and 14% Sb.", "The structure's symmetry forbids piezoelectricity."]}, "run_times": {"this_property": ["r²SCAN DFPT Γ-point phonons, permittivity and Born charges with their ground state (20 atoms, 24 k-points, further k-points of its own for the field's response): 48 s on 16 vCPUs (AMD EPYC)."]}}